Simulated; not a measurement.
{"formula": "VNi5Zn4", "space_group": "P4/mmm", "property": "orbital make-up of the electronic states", "method": {"name": "r²SCAN, with Löwdin's projections of the states", "program": "our DFT code", "known_error": "In our tests on 61 crystals, our DFT code and VASP agreed within 0.05 eV on a centre and 1 point on a share nine times in ten, but another choice of orbitals often changes a share by 10 to 60% of itself, and typically moves a centre by 0.1 eV, or by 0.3 for an early metal's d and 0.7 for a metal's p."}, "notes": ["Our DFT code projects the states on free atoms' orbitals, made orthogonal by Löwdin's method, and our own script averages over energy, so counts and shares are approximate.", "A shell's centre is the mean energy of the middle 80% of its filled states, over all its element's atoms, and its marks are the means around their 10% and 90% points. Its count includes its share of the bonds, so a formally empty shell has one too.", "In our tests against measurement (in arXiv:1505.05245 and arXiv:2007.11150), r²SCAN put the d states of Zn and Cd 1.6 to 3.2 eV too high.", "Energies are from the Fermi level, and states are counted down to −12 eV, or −17 for V 3d and Zn 3d. A shell may have gaps between its marks, so its centre is a mean and needn't be a level. Weight in a distant band can pull a mark far out, and the centre too.", "Densities of states are of both spins, and are converged to about 5%, except beside narrow peaks and in dips. Those at the Fermi level are averaged over about 0.1 eV, so beside a steep edge they take in its tail.", "The rest of the states lies in shells that aren't named, such as most elements' outer s, or in no orbital, as between the atoms. Most metals' empty p shells aren't projected on, so their neighbours' counts and shares take in part of that weight."], "values": {"filled_shells": {"V 3d": {"electrons_per_atom": 4.0, "centre_eV": -2.0, "lower_mark_eV": -3.9, "upper_mark_eV": -0.3}, "Ni 3d": {"electrons_per_atom": 9.0, "centre_eV": -1.91, "lower_mark_eV": -3.5, "upper_mark_eV": -0.8}, "Zn 3d": {"electrons_per_atom": 10.0, "centre_eV": -7.47, "lower_mark_eV": -8.0, "upper_mark_eV": -6.8}}, "states_at_the_fermi_level_per_eV_per_atom": 0.49, "mean_states_per_eV_per_atom_in_ranges_from_the_fermi_level": {"−1.5 to 0 eV": 1.33, "−0.3 to 0 eV": 0.53, "0 to 0.3 eV": 0.46, "0 to 1.5 eV": 0.49}, "shares_at_the_fermi_level_percent": {"Ni 3d": 47, "V 3d": 29, "Zn 3d": 1, "the rest": 22}, "states_at_the_fermi_level_per_eV_per_atom_of_its_element": {"V 3d": 1.43, "Ni 3d": 0.46, "Zn 3d": 0.011}}, "structure": {"cell": {"a": 2.625, "c": 16.806}, "sites": [["V", "1a", 0, 0, 0], ["Ni", "1d", 0.5, 0.5, 0.5], ["Ni", "2h", 0.5, 0.5, 0.1022], ["Ni", "2h", 0.5, 0.5, 0.3019], ["Zn", "2g", 0, 0, 0.2033], ["Zn", "2g", 0, 0, 0.4011]], "relaxed_in": "r²SCAN", "starting_structure": "a calculated one from the Alexandria database"}, "ground_state": {"method": "r²SCAN", "program": "our DFT code", "energy_above_hull_meV_per_atom": 10, "magnetic_order": "none"}, "notes_on_the_results": {"notes": ["Within 1.5 eV of the Fermi level the density of states, per eV and atom and averaged over about 0.1 eV, is highest (2.55) at −1.15 eV. It stays above half of that from −2.68 to −0.83 eV, which reaches beyond those 1.5 eV. Within 1.5 eV of the Fermi level it is lowest (0.42) at the upper end of that range."]}, "run_times": {"this_property": ["Our DFT code, r²SCAN single point with density of states (10 atoms, 507 k-points, 2,500-point k-mesh for the density of states): 20 s on 16 vCPUs (AMD EPYC)."]}}